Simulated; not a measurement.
{"formula": "CsCrP2OS6", "space_group": "C2", "property": "magnetocrystalline anisotropy and orbital moments", "method": {"name": "r²SCAN with spin–orbit coupling, in the projected form, by second variation", "program": "dft", "known_error": "Our tests hardly cover such a crystal, and so don't give its error. r²SCAN has no unique form for spins that can tilt. On 60 random magnets with small cells, in the DFT code but with older PAW data and coarser k-meshes, the spin–orbit part in its multicollinear form, which we trust less, differed from the projected form's by a median of 21%, and had the other sign for 6. In the projected form, second variation came within 10% of self-consistent runs for 56 of the 58 of those that had both."}, "notes": ["These values belong to the calculated collinear order, which may well not be the real one, and another order would have others.", "The anisotropy is for 0 K, and includes the dipolar energy. We haven't tested the orbital moments against measurements.", "An element's sites are numbered as they come in the structure.", "The remaining notes are on the crystal's structure and ground state.", "Without a U, the gap in r²SCAN+rVV10 of a compound with moments on an open d shell can be several times too narrow.", "r²SCAN+rVV10 can choose the wrong magnetic order, or give one to a crystal that really has none."], "caution": "Some of these results are doubtful; see the notes after them.", "structure": {"cell": {"a": 5.878, "b": 10.073, "c": 9.34, "beta": 97.39}, "sites": [["Cs", "2a", 0, 0, 0], ["Cr", "2b", 0, 0.3814, 0.5], ["P", "4c", 0.0397, 0.7288, 0.6573], ["O", "2b", 0, 0.6508, 0.5], ["S", "4c", 0.0416, 0.607, 0.1957], ["S", "4c", 0.1135, 0.2644, 0.3095], ["S", "4c", 0.1398, 0.9037, 0.3595]], "relaxed_in": "r²SCAN+rVV10", "starting_structure": "a calculated one from the Open Quantum Materials Database"}, "values": {"anisotropy_constant_MJ_per_m3": 0.048, "anisotropy_energy_meV_per_magnetic_atom": 0.082, "easy_axis": "b", "hard_axis": "[1 0 −0.43]", "direction_is_clear_of_the_known_error": null, "spin_magnetisation_T": 0.13, "orbital_moments_μB": {"spins along b": {"Cr": -0.018}, "spins along [1 0 0.84]": {"Cr": -0.026}}}, "ground_state": {"method": "r²SCAN+rVV10", "program": "dft", "energy_above_hull_meV_per_atom": 184, "magnetic_order": "ferromagnetic", "kind_of_order_is_decided_in_this_method": false}, "notes_on_the_results": {"notes": ["These values may be far off, even in sign, since it is an insulator whose Cr has 3 of one spin's d orbitals, and none of the other's, over 80% full, but doesn't lie in an octahedron of anions.", "Spin–orbit coupling is added to the collinear state by second variation. In r²SCAN the spin moments within atomic spheres are Cr 2.73, S2 −0.05 μB. Without spin–orbit coupling, and on a rough k-mesh, the gap is about 0.6 eV.", "The easiest direction comes out as b. Spins along [1 0 0.84] cost 0.082 meV per magnetic atom more, and along [1 0 −0.43], the hardest, 0.190. The barrier between the first two is K = 0.048 MJ/m³, to within about 0.005 from the k-points and their smearing. In our tests on insulators semilocal functionals have missed by as much as this K, so which direction is easiest is in some doubt.", "In meV per magnetic atom, the energy along [1 0 0.84] less that along b is made of +0.074 from spin–orbit coupling in second variation and +0.008 from the dipolar fields between the atoms (without a sample's shape). Half the change in each element's spin–orbit energy is Cs +0.001, Cr +0.058, P −0.001, O +0.000, S +0.015. That splits what two elements cause together equally between them, and would add up to the first part if second order were exact.", "Orbital moments are means over a site's atoms, projected on orthogonalised (Löwdin) atomic orbitals, in second variation, and positive where parallel to the atom's spin.", "The anisotropy field 2|K|/M would be 0.94 T and the hardness 1.92, but no field, magnetic hardness or energy product is given as a value where μ₀M is under 0.2 T.", "The dipolar part is summed over the spin density of the run without spin–orbit coupling. It leaves out each atom's field on itself, taking an atom to be all the points that lie nearest to it. With touching spheres as the atoms, it would be +0.014 meV per magnetic atom, in place of +0.008.", "In its projected form, r²SCAN sees the spin density only along the direction that is being tested, so a tilt of the spins away from that direction has no exchange field.", "The finest k-mesh has 504 points, with a smearing of 0.05 eV. The directions are compared by their free energies at that smearing. The PAW data and the cutoff, of 594 eV, are the defaults of the DFT code.", "The remaining notes are on the crystal's structure and ground state.", "The crystal's relaxation moved far from the starting structure.", "The magnetic order is undecided, since the lowest states are too close to rank with confidence."]}, "run_times": {"this_property": ["r²SCAN single point (11 atoms, 63 k-points, spin-polarised): 28 s on 4 vCPUs (Intel Xeon).", "NumPy and SciPy, dipolar sum over the spin density: 9 s on 4 vCPUs (Intel Xeon).", "r²SCAN single point with force-theorem magnetic anisotropy, continued from the converged state (11 atoms, 63 k-points, 504-point k-mesh for the non-self-consistent bands, spin-polarised): 3.7 min on 4 vCPUs (Intel Xeon).", "Together these used 17 vCPU-minutes."]}}